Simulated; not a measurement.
{"formula": "Ni5CuAl6", "space_group": "Cmmm", "property": "relaxed structure and formation energy", "method": {"name": "r²SCAN", "program": "dft", "known_error": "On alloys and other crystals with few anions or none in our tests, it missed measured formation enthalpies by 0.05 eV per atom and volumes by 1.5% on average. Its competing phases and elements may have used any of our builds. Put on one zero, their energies agreed within 0.13 meV per atom in nine of ten, but about one magnetic run in fifty ended in another state."}, "notes": ["A learned potential took the relaxation's first steps, and DFT finished it. No distortion of lower symmetry was looked for, except any that an order of spins or orbitals brings, so the crystal may be unstable against one.", "The hull is built from a list of measured and predicted phases of these elements, in the same method. Most of those were relaxed by a learned potential and then loosely by DFT, which in a few left the potential's cell as it was.", "In our tests the cohesive energies of 22 transition metals missed by 0.4 eV per atom on average, and a compound carries its elements' errors in proportion.", "The states at the Fermi level are averaged over about 0.1 eV.", "A label such as Ni1 counts that element's sites, in the structure's order.", "The formation energy is relative to ferromagnetic fcc Ni, fcc Cu and fcc Al.", "Our list of phases has no other structure of this formula, so none was compared."], "values": {"formation_energy_eV_per_atom": -0.609, "energy_above_hull_meV_per_atom": 6, "cohesive_energy_eV_per_atom": 4.67, "band_gap_eV": 0.0, "states_at_fermi_level_per_eV_per_atom": 0.33, "unenhanced_sommerfeld_coefficient_mJ_per_K2_per_mol_of_atoms": 0.78, "density_g_per_cm3": 6.03, "volume_Å3_per_atom": 11.91, "magnetic_order": "none", "dimensions_of_bonding": 3, "is_polar": false, "nearest_neighbours_Å": {"Ni–Al": 2.47, "Cu–Al": 2.5}, "neighbours": {"Ni1": "8 Al (4 at 2.48 and 4 at 2.50 Å), 4 Ni at 2.87 Å and 2 Cu at 2.88 Å", "Ni2": "8 Al (2 at 2.47 and 6 at 2.48 Å) and 6 Ni (2 at 2.87, 2 at 2.88 and 2 at 2.90 Å)", "Ni3": "8 Al (2 at 2.47, 4 at 2.50 and 2 at 2.51 Å), 4 Ni (2 at 2.86 and 2 at 2.88 Å) and 2 Cu at 2.88 Å", "Cu": "8 Al (4 at 2.50 and 4 at 2.52 Å) and 6 Ni at 2.88 Å", "Al1": "6 Ni (2 at 2.47, 2 at 2.48 and 2 at 2.51 Å), 2 Cu at 2.50 Å and 6 Al (1 at 2.83, 4 at 2.89 and 1 at 2.92 Å)", "Al2": "7 Ni (1 at 2.47, 3 at 2.48 and 3 at 2.50 Å), 1 Cu at 2.52 Å and 6 Al at 2.84 to 2.91 Å"}, "lowest_mixture_of_other_formulas": [{"formula": "NiAl", "space_group": "Pm-3m", "share_of_atoms": 0.556, "formation_energy_eV_per_atom": -0.676, "structure_is_from": "the Materials Project"}, {"formula": "Ni3Al4", "space_group": "Ia-3d", "share_of_atoms": 0.324, "formation_energy_eV_per_atom": -0.654, "structure_is_from": "the Materials Project"}, {"formula": "Cu9Al4", "space_group": "P-43m", "share_of_atoms": 0.12, "formation_energy_eV_per_atom": -0.23, "structure_is_from": "the Materials Project"}], "energy_above_that_mixture_meV_per_atom": 6}, "structure": {"cell": {"a": 4.066, "b": 12.213, "c": 5.754}, "sites": [["Ni", "2a", 0, 0, 0], ["Ni", "4i", 0, 0.3345, 0], ["Ni", "4j", 0, 0.3325, 0.5], ["Cu", "2d", 0, 0, 0.5], ["Al", "4l", 0, 0.5, 0.2458], ["Al", "8n", 0, 0.1686, 0.2473]], "relaxed_in": "r²SCAN", "before_relaxation": {"source": "a calculated one from the Alexandria database", "space_group": "Cmmm", "cell": {"a": 4.102, "b": 12.312, "c": 5.823}, "sites": [["Ni", "2a", 0, 0, 0], ["Ni", "4i", 0, 0.3346, 0], ["Ni", "4j", 0, 0.3331, 0.5], ["Cu", "2d", 0, 0, 0.5], ["Al", "4l", 0, 0.5, 0.2455], ["Al", "8n", 0, 0.1688, 0.2475]]}}, "notes_on_the_results": {"notes": ["The relaxed crystal is itself among the listed phases, one from Alexandria.", "No lower state came from starting with parallel spins."]}, "run_times": {"relaxation_and_ground_state": ["The learned potential PET-OMat, first guess at the structure, which DFT may not use (12 atoms): 6 s on 4 vCPUs (Intel Xeon).", "r²SCAN single point, 5 runs (12 atoms): from 10 s (216 k-points, light settings) to 23 s (576 k-points) on 4 vCPUs (AMD EPYC), summing to 78 s.", "r²SCAN relaxation, 2 runs (12 atoms): 12 s (270 k-points, 5 steps) and 15 s (576 k-points, 4 steps) on 16 vCPUs (AMD EPYC).", "r²SCAN single point with band energies (12 atoms, 320 k-points, bands at 261 k-points): 7 s on 16 vCPUs (AMD EPYC).", "Together these used 15 vCPU-minutes."]}}